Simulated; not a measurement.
{"formula": "C8H8AgF3N4O3S", "space_group": "P-1", "property": "band gap", "method": {"name": "HSE06, without phonons or spin–orbit coupling, but for the values that name the coupling", "program": "dft", "known_error": "In our tests on 80 compounds of Cu or Ag, HSE06 missed the measured gap by 0.35 eV on average, and was usually too narrow."}, "notes": ["HSE06's band edges were sought on its k-mesh, at points where the ground state's bands lie at or near their edges, and where its own levels pointed to a narrower gap. So a place that symmetry doesn't fix is usually taken from those bands, and is only rough.", "Coordinates of k are in the reciprocal axes of the conventional cell."], "values": {"band_gap_eV": 3.68, "gap_type": "indirect", "valence_top_at": "zone-boundary point k = (0, 0.5, −0.5)", "conduction_bottom_at": "zone-boundary point k = (0.5, −0.5, 0)", "least_direct_gap_eV": 3.75, "least_direct_gap_at": "near k = (0.28, 0.34, −0.54)", "band_gap_with_spin_orbit_eV": 3.66}, "structure": {"cell": {"a": 8.232, "b": 8.414, "c": 9.093, "alpha": 95.04, "beta": 94.44, "gamma": 113.76}, "sites": [["Ag", "2i", 0.1924, 0.1024, 0.0358], ["C", "2i", 0.0119, 0.8984, 0.2764], ["C", "2i", 0.0871, 0.7393, 0.6348], ["C", "2i", 0.1181, 0.8503, 0.5139], ["C", "2i", 0.2406, 0.318, 0.7574], ["C", "2i", 0.233, 0.5797, 0.1479], ["C", "2i", 0.2708, 0.997, 0.5058], ["C", "2i", 0.2913, 0.0887, 0.3814], ["C", "2i", 0.4572, 0.248, 0.377], ["O", "2i", 0.2426, 0.8193, 0.9837], ["O", "2i", 0.4719, 0.9009, 0.1982], ["O", "2i", 0.4795, 0.7123, 0.9795], ["N", "2i", 0.0113, 0.1938, 0.6036], ["N", "2i", 0.1353, 0.1791, 0.8213], ["N", "2i", 0.1623, 0.0378, 0.266], ["N", "2i", 0.1728, 0.334, 0.6256], ["H", "2i", 0.0472, 0.2954, 0.3342], ["H", "2i", 0.0969, 0.6165, 0.5971], ["H", "2i", 0.1862, 0.8055, 0.7314], ["H", "2i", 0.3695, 0.4111, 0.8112], ["H", "2i", 0.3767, 0.0418, 0.5978], ["H", "2i", 0.4299, 0.3636, 0.4029], ["H", "2i", 0.4367, 0.7445, 0.5396], ["H", "2i", 0.5013, 0.2508, 0.2668], ["S", "2i", 0.3731, 0.7768, 0.0684], ["F", "2i", 0.1199, 0.6129, 0.2311], ["F", "2i", 0.1375, 0.4476, 0.0422], ["F", "2i", 0.3344, 0.5263, 0.2369]], "relaxed_in": "r²SCAN+rVV10", "starting_structure": "a measured one from the Crystallography Open Database"}, "ground_state": {"method": "r²SCAN+rVV10", "program": "dft", "energy_above_hull_meV_per_atom": 277, "band_gap_eV": 2.5, "magnetic_order": "none"}, "notes_on_the_results": {"notes": ["The gap with spin–orbit coupling is HSE06's, less the 0.02 eV that the coupling takes from the gap in r²SCAN on this structure.", "The remaining notes are on the crystal's structure and ground state.", "Its volume ends 5% smaller than in the measured structure from which it began. The calculation leaves out thermal and zero-point expansion."]}, "run_times": {"this_property": ["HSE06 single point with band energies (56 atoms, 3×3×3 k-mesh, bands at 8 k-points): 55 s on 32 vCPUs (AMD EPYC).", "r²SCAN single point, 2 runs (56 atoms): 12 s (3×3×3 k-mesh) and 26 s (64 k-points) on 16 vCPUs (AMD EPYC).", "r²SCAN single point with band energies, 3 runs (56 atoms, 3×3×3 k-mesh): from 14 s (bands at 15 k-points) to 37 s (bands at 106 k-points) on 16 vCPUs (AMD EPYC), summing to 75 s.", "r²SCAN+SOC single point with band energies (56 atoms, 3×3×3 k-mesh, with a search for the band edges over many further k-points): 41 s on 16 vCPUs (AMD EPYC).", "Together these used 70 vCPU-minutes.", "Of these, the runs added for a study of the band edges with spin–orbit coupling (methods run: r²SCAN, r²SCAN+SOC) used 41 vCPU-minutes.", "A calculation may also rest on runs that weren't added for it."]}}